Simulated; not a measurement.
{"material": "amorphous Al₀.₉Zr₀.₁O₁.₃₃N₀.₁₅ on GaN", "family": "amorphous insulators on GaN and silicon carbide", "design": {"channel": "GaN", "host": "Al", "guest": "Zr", "share": 0.1, "nitrogen": 0.1}, "what": "one periodic stack of amorphous Al₀.₉Zr₀.₁O₁.₃₃N₀.₁₅ and GaN(0001), with two interfaces", "formula": "Al46Ga120Zr5H18N128O76", "method": "Quenched from the melt with the learned potential PET-MAD, and partly relaxed in r²SCAN with the channel's inner planes held. The barriers use this stack's line-up, HSE06 edges for the channel, and dielectric-dependent PBE0 edges for the vibrating glass. The channel is two mirrored halves, whose backs are capped with hydrogen and face each other across a gap.", "check_against_measurements": {"summary": "Barriers for holes were compared with 18 photoemission values from three groups, mostly of simple oxides on GaN. A change of insulator within one group's values was 0.63 eV off, against 1.03 eV for predicting no change, but among the metal oxides alone it was hardly better than predicting no change. Barriers for electrons failed the same check (1.6 eV off, no better than no change), and oxynitrides, the interface's own dipole and the other properties are unchecked.", "properties": {"barrier for holes": {"bar": "missed, with an error in a change of 0.63 eV, where 0.5 was allowed and predicting no change gives 1.03", "least_change_taken_as_resolved": "0.65 eV"}}, "failed": {"barrier for electrons": "an error in a change of 1.63 eV, against a bar of 0.50 and 1.60 for predicting no change"}}, "known_limit": "Against 12 measured cases on GaN and SiC, ten of this method's conduction edges were within about 0.8 eV, as often high as low. MgO's was about 3 eV too low, and that of an oxide of Al and Ti 1.5 eV too high. So a change in the barrier for electrons between insulators was no better than predicting none.", "caveats": ["By our own rule, a cell is partly crystallised if its cations' strongest Bragg peak is over half a perfect crystal's. Glassy ones have 0.15 to 0.4 of it, and some lie between.", "The hybrid's gaps of these glasses can miss those of real films by about 2 eV either way. Silica's is 9.9 eV against a measured 8.9 (Afanas'ev and Stesmans, 2000), and MgO's barriers on GaN are 2.3 eV for holes and 0.1 for electrons, against a measured 1.2 and 2.8 (Supardan and colleagues, 2019)."], "against_photoemission": "This very pair wasn't compared. In the check's Al₂O₃ on GaN, the insulator's conduction edge over the channel's valence edge is 0.13 eV above the median of 3 series of measurements (whose values span 0.8 eV), and the barrier for holes is within 0.1 eV of the median of 2 series of measurements (whose values span 0.8 eV). Nitrogen moves the valence edge, and this design may miss by another amount.", "quench_ps": 13.8, "partly_crystallised": false, "strongest_bragg_peak_of_the_cations": 0.278, "barriers_ev": {"electrons": 2.242, "holes": 1.136}, "r2scan_gap_at_one_k_point_ev": 1.863, "largest_force_left_ev_angstrom": 0.135, "structure_from_learned_potential": {"lattice_angstrom": [[9.567, 5.524, 0.0], [-9.567, 5.524, 0.0], [0.0, 0.0, 45.534]], "sites_fractional": [["Ga", 0.004, 0.4975, 0.6152], ["Ga", 0.1789, 0.8316, 0.6165], ["Ga", 0.0059, 0.0, 0.6145], ["Ga", 0.1652, 0.3297, 0.6146], ["Ga", 0.3361, 0.6646, 0.6156], ["Ga", 0.3406, 0.1711, 0.614], ["Ga", 0.5073, 0.5063, 0.6149], ["Ga", 0.6695, 0.8377, 0.6203], ["Ga", 0.5067, 0.0093, 0.6191], ["Ga", 0.6711, 0.3387, 0.6176], ["Ga", 0.8425, 0.6707, 0.6131], ["Ga", 0.8351, 0.1661, 0.6183], ["N", 0.1706, 0.6627, 0.601], ["N", 0.3409, 0.0029, 0.6025], ["N", 0.1713, 0.1669, 0.6009], ["N", 0.3358, 0.4988, 0.6014], ["N", 0.503, 0.8378, 0.6048], ["N", 0.507, 0.3397, 0.6016], ["N", 0.6741, 0.675, 0.6029], ["N", 0.8353, 0.9978, 0.6033], ["N", 0.6702, 0.1717, 0.6029], ["N", 0.8377, 0.4999, 0.6022], ["N", 0.0103, 0.8356, 0.6012], ["N", 0.9995, 0.3301, 0.6012], ["Ga", 0.167, 0.6661, 0.5587], ["Ga", 0.3347, 0.9998, 0.5594], ["Ga", 0.1672, 0.1667, 0.5585], ["Ga", 0.3332, 0.4997, 0.5588], ["Ga", 0.5009, 0.8347, 0.5604], ["Ga", 0.5015, 0.3344, 0.5589], ["Ga", 0.6675, 0.6689, 0.5594], ["Ga", 0.8329, 0.9995, 0.56], ["Ga", 0.6672, 0.1673, 0.56], ["Ga", 0.8335, 0.4988, 0.559], ["Ga", 0.002, 0.8341, 0.5587], ["Ga", 0.9992, 0.3323, 0.559], ["N", 0.0, 0.5, 0.5451], ["N", 0.1667, 0.8333, 0.5451], ["N", 0.0, 0.0, 0.5451], ["N", 0.1667, 0.3333, 0.5451], ["N", 0.3333, 0.6667, 0.5451], ["N", 0.3333, 0.1667, 0.5451], ["N", 0.5, 0.5, 0.5451], ["N", 0.6667, 0.8333, 0.5451], ["N", 0.5, 0.0, 0.5451], ["N", 0.6667, 0.3333, 0.5451], ["N", 0.8333, 0.6667, 0.5451], ["N", 0.8333, 0.1667, 0.5451], ["Ga", 0.0, 0.5, 0.5021], ["Ga", 0.1667, 0.8333, 0.5021], ["Ga", 0.0, 0.0, 0.5021], ["Ga", 0.1667, 0.3333, 0.5021], ["Ga", 0.3333, 0.6667, 0.5021], ["Ga", 0.3333, 0.1667, 0.5021], ["Ga", 0.5, 0.5, 0.5021], ["Ga", 0.6667, 0.8333, 0.5021], ["Ga", 0.5, 0.0, 0.5021], ["Ga", 0.6667, 0.3333, 0.5021], ["Ga", 0.8333, 0.6667, 0.5021], ["Ga", 0.8333, 0.1667, 0.5021], ["N", 0.1667, 0.6667, 0.4881], ["N", 0.3333, 1.0, 0.4881], ["N", 0.1667, 0.1667, 0.4881], ["N", 0.3333, 0.5, 0.4881], ["N", 0.5, 0.8333, 0.4881], ["N", 0.5, 0.3333, 0.4881], ["N", 0.6667, 0.6667, 0.4881], ["N", 0.8333, 1.0, 0.4881], ["N", 0.6667, 0.1667, 0.4881], ["N", 0.8333, 0.5, 0.4881], ["N", 0.0, 0.8333, 0.4881], ["N", 1.0, 0.3333, 0.4881], ["Ga", 0.1667, 0.6667, 0.4451], ["Ga", 0.3333, 1.0, 0.4451], ["Ga", 0.1667, 0.1667, 0.4451], ["Ga", 0.3333, 0.5, 0.4451], ["Ga", 0.5, 0.8333, 0.4451], ["Ga", 0.5, 0.3333, 0.4451], ["Ga", 0.6667, 0.6667, 0.4451], ["Ga", 0.8333, 1.0, 0.4451], ["Ga", 0.6667, 0.1667, 0.4451], ["Ga", 0.8333, 0.5, 0.4451], ["Ga", 0.0, 0.8333, 0.4451], ["Ga", 1.0, 0.3333, 0.4451], ["N", 0.0, 0.5, 0.431], ["N", 0.1667, 0.8333, 0.431], ["N", 0.0, 0.0, 0.431], ["N", 0.1667, 0.3333, 0.431], ["N", 0.3333, 0.6667, 0.431], ["N", 0.3333, 0.1667, 0.431], ["N", 0.5, 0.5, 0.431], ["N", 0.6667, 0.8333, 0.431], ["N", 0.5, 0.0, 0.431], ["N", 0.6667, 0.3333, 0.431], ["N", 0.8333, 0.6667, 0.431], ["N", 0.8333, 0.1667, 0.431], ["Ga", 0.0, 0.5, 0.388], ["Ga", 0.1667, 0.8333, 0.388], ["Ga", 0.0, 0.0, 0.388], ["Ga", 0.1667, 0.3333, 0.388], ["Ga", 0.3333, 0.6667, 0.388], ["Ga", 0.3333, 0.1667, 0.388], ["Ga", 0.5, 0.5, 0.388], ["Ga", 0.6667, 0.8333, 0.388], ["Ga", 0.5, 0.0, 0.388], ["Ga", 0.6667, 0.3333, 0.388], ["Ga", 0.8333, 0.6667, 0.388], ["Ga", 0.8333, 0.1667, 0.388], ["N", 0.1667, 0.6667, 0.374], ["N", 0.3333, 1.0, 0.374], ["N", 0.1667, 0.1667, 0.374], ["N", 0.3333, 0.5, 0.374], ["N", 0.5, 0.8333, 0.374], ["N", 0.5, 0.3333, 0.374], ["N", 0.6667, 0.6667, 0.374], ["N", 0.8333, 1.0, 0.374], ["N", 0.6667, 0.1667, 0.374], ["N", 0.8333, 0.5, 0.374], ["N", 0.0, 0.8333, 0.374], ["N", 1.0, 0.3333, 0.374], ["H", 0.3333, 1.0, 0.3516], ["H", 0.1667, 0.1667, 0.3516], ["H", 0.3333, 0.5, 0.3516], ["H", 0.5, 0.8333, 0.3516], ["H", 0.6667, 0.6667, 0.3516], ["H", 0.6667, 0.1667, 0.3516], ["H", 0.8333, 0.5, 0.3516], ["H", 0.0, 0.8333, 0.3516], ["H", 1.0, 0.3333, 0.3516], ["Ga", 0.9954, 0.4981, 0.9989], ["Ga", 0.1588, 0.8277, 0.0018], ["Ga", 0.001, 0.9994, 0.9961], ["Ga", 0.1659, 0.3327, 0.0015], ["Ga", 0.3291, 0.661, 0.0004], ["Ga", 0.3334, 0.1652, 0.0008], ["Ga", 0.5011, 0.5006, 0.0028], ["Ga", 0.666, 0.8356, 0.9992], ["Ga", 0.4877, 0.9891, 0.9995], ["Ga", 0.6644, 0.3351, 0.0005], ["Ga", 0.8348, 0.6683, 0.0027], ["Ga", 0.8261, 0.1643, 0.9982], ["N", 0.163, 0.6619, 0.0149], ["N", 0.327, 0.9967, 0.0142], ["N", 0.1661, 0.1652, 0.0133], ["N", 0.3335, 0.4995, 0.0153], ["N", 0.4966, 0.8284, 0.014], ["N", 0.4983, 0.3313, 0.0153], ["N", 0.6665, 0.6702, 0.0142], ["N", 0.8347, 0.0022, 0.0123], ["N", 0.6579, 0.162, 0.013], ["N", 0.8317, 0.4983, 0.0152], ["N", 0.9984, 0.8367, 0.0148], ["N", 0.9951, 0.3291, 0.013], ["Ga", 0.1661, 0.6656, 0.0572], ["Ga", 0.3329, 0.9997, 0.0572], ["Ga", 0.1661, 0.1657, 0.0565], ["Ga", 0.3333, 0.5004, 0.0577], ["Ga", 0.4997, 0.8326, 0.0568], ["Ga", 0.5001, 0.3327, 0.0577], ["Ga", 0.6669, 0.668, 0.0573], ["Ga", 0.8345, 0.0009, 0.0558], ["Ga", 0.6657, 0.166, 0.0563], ["Ga", 0.8336, 0.4995, 0.0574], ["Ga", 0.0003, 0.8349, 0.0573], ["Ga", 0.9988, 0.3327, 0.0565], ["N", 0.0, 0.5, 0.0711], ["N", 0.1667, 0.8333, 0.0711], ["N", 0.0, 0.0, 0.0711], ["N", 0.1667, 0.3333, 0.0711], ["N", 0.3333, 0.6667, 0.0711], ["N", 0.3333, 0.1667, 0.0711], ["N", 0.5, 0.5, 0.0711], ["N", 0.6667, 0.8333, 0.0711], ["N", 0.5, 0.0, 0.0711], ["N", 0.6667, 0.3333, 0.0711], ["N", 0.8333, 0.6667, 0.0711], ["N", 0.8333, 0.1667, 0.0711], ["Ga", 0.0, 0.5, 0.1141], ["Ga", 0.1667, 0.8333, 0.1141], ["Ga", 0.0, 0.0, 0.1141], ["Ga", 0.1667, 0.3333, 0.1141], ["Ga", 0.3333, 0.6667, 0.1141], ["Ga", 0.3333, 0.1667, 0.1141], ["Ga", 0.5, 0.5, 0.1141], ["Ga", 0.6667, 0.8333, 0.1141], ["Ga", 0.5, 0.0, 0.1141], ["Ga", 0.6667, 0.3333, 0.1141], ["Ga", 0.8333, 0.6667, 0.1141], ["Ga", 0.8333, 0.1667, 0.1141], ["N", 0.1667, 0.6667, 0.1281], ["N", 0.3333, 1.0, 0.1281], ["N", 0.1667, 0.1667, 0.1281], ["N", 0.3333, 0.5, 0.1281], ["N", 0.5, 0.8333, 0.1281], ["N", 0.5, 0.3333, 0.1281], ["N", 0.6667, 0.6667, 0.1281], ["N", 0.8333, 1.0, 0.1281], ["N", 0.6667, 0.1667, 0.1281], ["N", 0.8333, 0.5, 0.1281], ["N", 0.0, 0.8333, 0.1281], ["N", 1.0, 0.3333, 0.1281], ["Ga", 0.1667, 0.6667, 0.1711], ["Ga", 0.3333, 1.0, 0.1711], ["Ga", 0.1667, 0.1667, 0.1711], ["Ga", 0.3333, 0.5, 0.1711], ["Ga", 0.5, 0.8333, 0.1711], ["Ga", 0.5, 0.3333, 0.1711], ["Ga", 0.6667, 0.6667, 0.1711], ["Ga", 0.8333, 1.0, 0.1711], ["Ga", 0.6667, 0.1667, 0.1711], ["Ga", 0.8333, 0.5, 0.1711], ["Ga", 0.0, 0.8333, 0.1711], ["Ga", 1.0, 0.3333, 0.1711], ["N", 0.0, 0.5, 0.1852], ["N", 0.1667, 0.8333, 0.1852], ["N", 0.0, 0.0, 0.1852], ["N", 0.1667, 0.3333, 0.1852], ["N", 0.3333, 0.6667, 0.1852], ["N", 0.3333, 0.1667, 0.1852], ["N", 0.5, 0.5, 0.1852], ["N", 0.6667, 0.8333, 0.1852], ["N", 0.5, 0.0, 0.1852], ["N", 0.6667, 0.3333, 0.1852], ["N", 0.8333, 0.6667, 0.1852], ["N", 0.8333, 0.1667, 0.1852], ["Ga", 0.0, 0.5, 0.2282], ["Ga", 0.1667, 0.8333, 0.2282], ["Ga", 0.0, 0.0, 0.2282], ["Ga", 0.1667, 0.3333, 0.2282], ["Ga", 0.3333, 0.6667, 0.2282], ["Ga", 0.3333, 0.1667, 0.2282], ["Ga", 0.5, 0.5, 0.2282], ["Ga", 0.6667, 0.8333, 0.2282], ["Ga", 0.5, 0.0, 0.2282], ["Ga", 0.6667, 0.3333, 0.2282], ["Ga", 0.8333, 0.6667, 0.2282], ["Ga", 0.8333, 0.1667, 0.2282], ["N", 0.1667, 0.6667, 0.2422], ["N", 0.3333, 1.0, 0.2422], ["N", 0.1667, 0.1667, 0.2422], ["N", 0.3333, 0.5, 0.2422], ["N", 0.5, 0.8333, 0.2422], ["N", 0.5, 0.3333, 0.2422], ["N", 0.6667, 0.6667, 0.2422], ["N", 0.8333, 1.0, 0.2422], ["N", 0.6667, 0.1667, 0.2422], ["N", 0.8333, 0.5, 0.2422], ["N", 0.0, 0.8333, 0.2422], ["N", 1.0, 0.3333, 0.2422], ["H", 0.3333, 1.0, 0.2646], ["H", 0.1667, 0.1667, 0.2646], ["H", 0.3333, 0.5, 0.2646], ["H", 0.5, 0.8333, 0.2646], ["H", 0.6667, 0.6667, 0.2646], ["H", 0.6667, 0.1667, 0.2646], ["H", 0.8333, 0.5, 0.2646], ["H", 0.0, 0.8333, 0.2646], ["H", 1.0, 0.3333, 0.2646], ["Al", 0.9911, 0.6661, 0.9404], ["Al", 0.3302, 0.1649, 0.725], ["O", 0.8579, 0.9186, 0.9034], ["O", 0.355, 0.2874, 0.7546], ["Zr", 0.8024, 0.3704, 0.7898], ["Al", 0.348, 0.344, 0.9483], ["Al", 0.2817, 0.166, 0.7845], ["Al", 0.9305, 0.3218, 0.8657], ["O", 0.6539, 0.3653, 0.6586], ["Al", 0.2856, 0.7919, 0.9443], ["Al", 0.0911, 0.4825, 0.7322], ["O", 0.6745, 0.3701, 0.9595], ["Al", 0.064, 0.6535, 0.7828], ["Al", 0.3236, 0.4721, 0.6669], ["Zr", 0.8123, 0.3428, 0.9332], ["O", 0.2093, 0.1858, 0.7057], ["O", 0.8379, 0.6638, 0.9626], ["O", 0.351, 0.1863, 0.655], ["O", 0.7411, 0.2747, 0.7467], ["O", 0.3618, 0.1908, 0.9585], ["O", 0.055, 0.7354, 0.7497], ["Al", 0.6816, 0.0264, 0.6761], ["Al", 0.7512, 0.1194, 0.824], ["Al", 0.1839, 0.1621, 0.6693], ["Al", 0.685, 0.5566, 0.8334], ["O", 0.8693, 0.6765, 0.6537], ["O", 0.4333, 0.9443, 0.7525], ["O", 0.3092, 0.6236, 0.6568], ["Al", 0.6992, 0.8202, 0.9241], ["O", 0.8715, 0.2991, 0.8279], ["Al", 0.4809, 0.0114, 0.7895], ["O", 0.8429, 0.0334, 0.8128], ["Al", 0.1701, 0.48, 0.7851], ["N", 0.6491, 0.6399, 0.9128], ["O", 0.647, 0.9376, 0.9081], ["N", 0.1732, 0.7997, 0.6569], ["O", 0.1436, 0.7978, 0.9616], ["O", 0.3446, 0.3708, 0.9115], ["Al", 0.6191, 0.1719, 0.8808], ["O", 0.7795, 0.1622, 0.9574], ["Al", 0.7549, 0.5339, 0.6765], ["O", 0.3852, 0.8834, 0.8178], ["O", 0.2333, 0.6728, 0.7831], ["O", 0.7935, 0.3094, 0.8881], ["O", 0.5007, 0.5402, 0.6547], ["Al", 0.3763, 0.4499, 0.7405], ["Al", 0.8212, 0.6754, 0.8963], ["O", 0.1085, 0.8268, 0.8], ["O", 0.5474, 0.5901, 0.7473], ["Al", 0.6977, 0.6372, 0.768], ["O", 0.3468, 0.2886, 0.8152], ["Al", 0.6803, 0.5345, 0.9443], ["N", 0.5761, 0.8519, 0.7857], ["Zr", 0.5683, 0.6814, 0.6951], ["O", 0.3557, 0.6542, 0.8806], ["Al", 0.2308, 0.8877, 0.829], ["O", 0.3554, 0.0408, 0.7017], ["O", 0.911, 0.1541, 0.7597], ["Al", 0.7734, 0.9894, 0.877], ["O", 0.7058, 0.6829, 0.8058], ["O", 0.2288, 0.463, 0.7497], ["O", 0.5286, 0.5084, 0.8514], ["O", 0.8329, 0.5133, 0.7091], ["O", 0.5046, 0.7881, 0.7167], ["Al", 0.1665, 0.643, 0.6704], ["O", 0.982, 0.3331, 0.7097], ["O", 0.2988, 0.6457, 0.9592], ["O", 0.3317, 0.5555, 0.8106], ["N", 0.1619, 0.314, 0.6568], ["Al", 0.6891, 0.384, 0.7309], ["O", 0.3821, 0.4939, 0.7029], ["N", 0.4507, 0.9561, 0.9579], ["O", 0.1534, 0.7492, 0.855], ["Al", 0.9919, 0.1443, 0.7903], ["Al", 0.6282, 0.0073, 0.9418], ["O", 0.0806, 0.373, 0.9117], ["Zr", 0.4468, 0.5417, 0.8858], ["O", 0.833, 0.629, 0.8593], ["Al", 0.0321, 0.8305, 0.6666], ["O", 0.2391, 0.3729, 0.8633], ["Al", 0.149, 0.4852, 0.9425], ["N", 0.0023, 0.4664, 0.7684], ["Al", 0.4901, 0.1825, 0.6767], ["Al", 0.0543, 0.8938, 0.7697], ["O", 0.2244, 0.0085, 0.7502], ["Al", 0.3958, 0.7374, 0.8011], ["Al", 0.9958, 0.3142, 0.671], ["O", 0.7007, 0.846, 0.852], ["O", 0.6641, 0.8665, 0.959], ["Al", 0.7041, 0.8471, 0.8137], ["O", 0.6492, 0.8547, 0.6621], ["O", 0.1492, 0.1102, 0.8984], ["O", 0.0915, 0.0602, 0.7865], ["O", 0.7365, 0.6611, 0.701], ["O", 0.5102, 0.4842, 0.9621], ["O", 0.8194, 0.5323, 0.9178], ["O", 0.2061, 0.3651, 0.9615], ["Al", 0.9791, 0.6129, 0.8472], ["O", 0.5432, 0.0602, 0.6606], ["O", 0.0368, 0.505, 0.8647], ["Al", 0.5727, 0.9073, 0.7452], ["O", 0.653, 0.1454, 0.7978], ["O", 0.4821, 0.1962, 0.8661], ["O", 0.5922, 0.1532, 0.9198], ["O", 0.0516, 0.9948, 0.6545], ["O", 0.0228, 0.4817, 0.6566], ["O", 0.2364, 0.0276, 0.8462], ["Al", 0.9013, 0.6974, 0.7249], ["Al", 0.4739, 0.2474, 0.8283], ["N", 0.9899, 0.4905, 0.9571], ["O", 0.3113, 0.9965, 0.9104], ["Al", 0.4254, 0.0905, 0.9383], ["O", 0.4072, 0.1193, 0.7978], ["O", 0.039, 0.83, 0.7043], ["O", 0.9451, 0.1704, 0.8743], ["O", 0.7226, 0.4894, 0.763], ["O", 0.1703, 0.64, 0.7096], ["O", 0.7005, 0.0434, 0.7164], ["O", 0.9288, 0.5696, 0.8109], ["O", 0.9889, 0.7893, 0.9128], ["O", 0.8638, 0.783, 0.7557], ["O", 0.648, 0.3882, 0.8204], ["Al", 0.2857, 0.0825, 0.8813], ["Al", 0.2753, 0.3889, 0.8265], ["Zr", 0.2454, 0.8631, 0.7233], ["Al", 0.0216, 0.9636, 0.9204], ["N", 0.8391, 0.1633, 0.6591], ["Al", 0.8401, 0.2013, 0.7325], ["Al", 0.1954, 0.6465, 0.8801], ["O", 0.1198, 0.3146, 0.8037], ["O", 0.0207, 0.0058, 0.9568], ["Al", 0.1279, 0.2621, 0.8913], ["O", 0.1663, 0.6733, 0.9169], ["O", 0.5288, 0.2867, 0.7112], ["O", 0.6729, 0.0733, 0.8589]]}, "structure_after_r2scan": {"lattice_angstrom": [[9.567, 5.524, 0.0], [-9.567, 5.524, 0.0], [0.0, 0.0, 45.534]], "sites_fractional": [["Ga", 0.0032, 0.497, 0.6153], ["Ga", 0.1777, 0.8308, 0.6165], ["Ga", 0.0049, 0.9997, 0.6142], ["Ga", 0.1638, 0.3293, 0.6146], ["Ga", 0.335, 0.6645, 0.6157], ["Ga", 0.3393, 0.1708, 0.614], ["Ga", 0.5059, 0.5055, 0.6153], ["Ga", 0.668, 0.8373, 0.6205], ["Ga", 0.5057, 0.0095, 0.6192], ["Ga", 0.6703, 0.339, 0.6177], ["Ga", 0.8415, 0.6706, 0.613], ["Ga", 0.8337, 0.1655, 0.6185], ["N", 0.1697, 0.6621, 0.6009], ["N", 0.34, 0.0028, 0.6026], ["N", 0.1704, 0.1668, 0.6008], ["N", 0.3352, 0.4988, 0.6015], ["N", 0.502, 0.8378, 0.6048], ["N", 0.506, 0.3394, 0.6016], ["N", 0.6727, 0.6744, 0.603], ["N", 0.8343, 0.9972, 0.6033], ["N", 0.6693, 0.1718, 0.603], ["N", 0.8373, 0.4999, 0.6022], ["N", 0.0095, 0.8354, 0.601], ["N", 0.9984, 0.3296, 0.6012], ["Ga", 0.1669, 0.6659, 0.5588], ["Ga", 0.3347, 0.9999, 0.5595], ["Ga", 0.1672, 0.1668, 0.5585], ["Ga", 0.3332, 0.4998, 0.559], ["Ga", 0.5008, 0.8348, 0.5605], ["Ga", 0.5014, 0.3345, 0.559], ["Ga", 0.6672, 0.6689, 0.5596], ["Ga", 0.8326, 0.9994, 0.5601], ["Ga", 0.667, 0.1675, 0.5601], ["Ga", 0.8335, 0.4988, 0.5591], ["Ga", 0.002, 0.8341, 0.5587], ["Ga", 0.9991, 0.3323, 0.559], ["N", 0.0, 0.5, 0.5451], ["N", 0.1667, 0.8333, 0.5451], ["N", 0.0, 0.0, 0.5451], ["N", 0.1667, 0.3333, 0.5451], ["N", 0.3333, 0.6667, 0.5451], ["N", 0.3333, 0.1667, 0.5451], ["N", 0.5, 0.5, 0.5451], ["N", 0.6667, 0.8333, 0.5451], ["N", 0.5, 0.0, 0.5451], ["N", 0.6667, 0.3333, 0.5451], ["N", 0.8333, 0.6667, 0.5451], ["N", 0.8333, 0.1667, 0.5451], ["Ga", 0.0, 0.5, 0.5021], ["Ga", 0.1667, 0.8333, 0.5021], ["Ga", 0.0, 0.0, 0.5021], ["Ga", 0.1667, 0.3333, 0.5021], ["Ga", 0.3333, 0.6667, 0.5021], ["Ga", 0.3333, 0.1667, 0.5021], ["Ga", 0.5, 0.5, 0.5021], ["Ga", 0.6667, 0.8333, 0.5021], ["Ga", 0.5, 0.0, 0.5021], ["Ga", 0.6667, 0.3333, 0.5021], ["Ga", 0.8333, 0.6667, 0.5021], ["Ga", 0.8333, 0.1667, 0.5021], ["N", 0.1667, 0.6667, 0.4881], ["N", 0.3333, 1.0, 0.4881], ["N", 0.1667, 0.1667, 0.4881], ["N", 0.3333, 0.5, 0.4881], ["N", 0.5, 0.8333, 0.4881], ["N", 0.5, 0.3333, 0.4881], ["N", 0.6667, 0.6667, 0.4881], ["N", 0.8333, 1.0, 0.4881], ["N", 0.6667, 0.1667, 0.4881], ["N", 0.8333, 0.5, 0.4881], ["N", 0.0, 0.8333, 0.4881], ["N", 1.0, 0.3333, 0.4881], ["Ga", 0.1667, 0.6667, 0.4451], ["Ga", 0.3333, 1.0, 0.4451], ["Ga", 0.1667, 0.1667, 0.4451], ["Ga", 0.3333, 0.5, 0.4451], ["Ga", 0.5, 0.8333, 0.4451], ["Ga", 0.5, 0.3333, 0.4451], ["Ga", 0.6667, 0.6667, 0.4451], ["Ga", 0.8333, 1.0, 0.4451], ["Ga", 0.6667, 0.1667, 0.4451], ["Ga", 0.8333, 0.5, 0.4451], ["Ga", 0.0, 0.8333, 0.4451], ["Ga", 1.0, 0.3333, 0.4451], ["N", 0.0, 0.5, 0.431], ["N", 0.1667, 0.8333, 0.431], ["N", 0.0, 0.0, 0.431], ["N", 0.1667, 0.3333, 0.431], ["N", 0.3333, 0.6667, 0.431], ["N", 0.3333, 0.1667, 0.431], ["N", 0.5, 0.5, 0.431], ["N", 0.6667, 0.8333, 0.431], ["N", 0.5, 0.0, 0.431], ["N", 0.6667, 0.3333, 0.431], ["N", 0.8333, 0.6667, 0.431], ["N", 0.8333, 0.1667, 0.431], ["Ga", 0.0, 0.5, 0.388], ["Ga", 0.1667, 0.8333, 0.388], ["Ga", 0.0, 0.0, 0.388], ["Ga", 0.1667, 0.3333, 0.388], ["Ga", 0.3333, 0.6667, 0.388], ["Ga", 0.3333, 0.1667, 0.388], ["Ga", 0.5, 0.5, 0.388], ["Ga", 0.6667, 0.8333, 0.388], ["Ga", 0.5, 0.0, 0.388], ["Ga", 0.6667, 0.3333, 0.388], ["Ga", 0.8333, 0.6667, 0.388], ["Ga", 0.8333, 0.1667, 0.388], ["N", 0.1667, 0.6667, 0.374], ["N", 0.3333, 1.0, 0.374], ["N", 0.1667, 0.1667, 0.374], ["N", 0.3333, 0.5, 0.374], ["N", 0.5, 0.8333, 0.374], ["N", 0.5, 0.3333, 0.374], ["N", 0.6667, 0.6667, 0.374], ["N", 0.8333, 1.0, 0.374], ["N", 0.6667, 0.1667, 0.374], ["N", 0.8333, 0.5, 0.374], ["N", 0.0, 0.8333, 0.374], ["N", 1.0, 0.3333, 0.374], ["H", 0.3333, 1.0, 0.3516], ["H", 0.1667, 0.1667, 0.3516], ["H", 0.3333, 0.5, 0.3516], ["H", 0.5, 0.8333, 0.3516], ["H", 0.6667, 0.6667, 0.3516], ["H", 0.6667, 0.1667, 0.3516], ["H", 0.8333, 0.5, 0.3516], ["H", 0.0, 0.8333, 0.3516], ["H", 1.0, 0.3333, 0.3516], ["Ga", 0.9933, 0.4979, 0.9986], ["Ga", 0.1571, 0.8279, 0.0019], ["Ga", 0.9994, 0.9995, 0.9962], ["Ga", 0.1657, 0.3319, 0.0012], ["Ga", 0.3269, 0.6605, 0.0002], ["Ga", 0.3327, 0.1656, 0.0012], ["Ga", 0.5007, 0.5017, 0.003], ["Ga", 0.6642, 0.8363, 0.9988], ["Ga", 0.4851, 0.989, 0.999], ["Ga", 0.6632, 0.336, 0.0001], ["Ga", 0.834, 0.6687, 0.0025], ["Ga", 0.824, 0.1639, 0.9976], ["N", 0.1616, 0.6618, 0.0148], ["N", 0.3257, 0.9967, 0.0143], ["N", 0.165, 0.1649, 0.0134], ["N", 0.3322, 0.4996, 0.0151], ["N", 0.4945, 0.8285, 0.0138], ["N", 0.4978, 0.3323, 0.0154], ["N", 0.6662, 0.6716, 0.0142], ["N", 0.8329, 0.0024, 0.0122], ["N", 0.6562, 0.1624, 0.0126], ["N", 0.8303, 0.4983, 0.0152], ["N", 0.9972, 0.837, 0.0149], ["N", 0.9945, 0.3286, 0.0126], ["Ga", 0.1658, 0.6655, 0.0571], ["Ga", 0.3328, 0.9997, 0.0572], ["Ga", 0.1658, 0.1657, 0.0566], ["Ga", 0.3331, 0.5005, 0.0576], ["Ga", 0.4994, 0.8326, 0.0566], ["Ga", 0.5002, 0.3328, 0.0577], ["Ga", 0.667, 0.6684, 0.0572], ["Ga", 0.8341, 0.0009, 0.0557], ["Ga", 0.6653, 0.166, 0.0561], ["Ga", 0.8335, 0.4995, 0.0573], ["Ga", 0.0, 0.8349, 0.0572], ["Ga", 0.9986, 0.3326, 0.0562], ["N", 0.0, 0.5, 0.0711], ["N", 0.1667, 0.8333, 0.0711], ["N", 0.0, 0.0, 0.0711], ["N", 0.1667, 0.3333, 0.0711], ["N", 0.3333, 0.6667, 0.0711], ["N", 0.3333, 0.1667, 0.0711], ["N", 0.5, 0.5, 0.0711], ["N", 0.6667, 0.8333, 0.0711], ["N", 0.5, 0.0, 0.0711], ["N", 0.6667, 0.3333, 0.0711], ["N", 0.8333, 0.6667, 0.0711], ["N", 0.8333, 0.1667, 0.0711], ["Ga", 0.0, 0.5, 0.1141], ["Ga", 0.1667, 0.8333, 0.1141], ["Ga", 0.0, 0.0, 0.1141], ["Ga", 0.1667, 0.3333, 0.1141], ["Ga", 0.3333, 0.6667, 0.1141], ["Ga", 0.3333, 0.1667, 0.1141], ["Ga", 0.5, 0.5, 0.1141], ["Ga", 0.6667, 0.8333, 0.1141], ["Ga", 0.5, 0.0, 0.1141], ["Ga", 0.6667, 0.3333, 0.1141], ["Ga", 0.8333, 0.6667, 0.1141], ["Ga", 0.8333, 0.1667, 0.1141], ["N", 0.1667, 0.6667, 0.1281], ["N", 0.3333, 1.0, 0.1281], ["N", 0.1667, 0.1667, 0.1281], ["N", 0.3333, 0.5, 0.1281], ["N", 0.5, 0.8333, 0.1281], ["N", 0.5, 0.3333, 0.1281], ["N", 0.6667, 0.6667, 0.1281], ["N", 0.8333, 1.0, 0.1281], ["N", 0.6667, 0.1667, 0.1281], ["N", 0.8333, 0.5, 0.1281], ["N", 0.0, 0.8333, 0.1281], ["N", 1.0, 0.3333, 0.1281], ["Ga", 0.1667, 0.6667, 0.1711], ["Ga", 0.3333, 1.0, 0.1711], ["Ga", 0.1667, 0.1667, 0.1711], ["Ga", 0.3333, 0.5, 0.1711], ["Ga", 0.5, 0.8333, 0.1711], ["Ga", 0.5, 0.3333, 0.1711], ["Ga", 0.6667, 0.6667, 0.1711], ["Ga", 0.8333, 1.0, 0.1711], ["Ga", 0.6667, 0.1667, 0.1711], ["Ga", 0.8333, 0.5, 0.1711], ["Ga", 0.0, 0.8333, 0.1711], ["Ga", 1.0, 0.3333, 0.1711], ["N", 0.0, 0.5, 0.1852], ["N", 0.1667, 0.8333, 0.1852], ["N", 0.0, 0.0, 0.1852], ["N", 0.1667, 0.3333, 0.1852], ["N", 0.3333, 0.6667, 0.1852], ["N", 0.3333, 0.1667, 0.1852], ["N", 0.5, 0.5, 0.1852], ["N", 0.6667, 0.8333, 0.1852], ["N", 0.5, 0.0, 0.1852], ["N", 0.6667, 0.3333, 0.1852], ["N", 0.8333, 0.6667, 0.1852], ["N", 0.8333, 0.1667, 0.1852], ["Ga", 0.0, 0.5, 0.2282], ["Ga", 0.1667, 0.8333, 0.2282], ["Ga", 0.0, 0.0, 0.2282], ["Ga", 0.1667, 0.3333, 0.2282], ["Ga", 0.3333, 0.6667, 0.2282], ["Ga", 0.3333, 0.1667, 0.2282], ["Ga", 0.5, 0.5, 0.2282], ["Ga", 0.6667, 0.8333, 0.2282], ["Ga", 0.5, 0.0, 0.2282], ["Ga", 0.6667, 0.3333, 0.2282], ["Ga", 0.8333, 0.6667, 0.2282], ["Ga", 0.8333, 0.1667, 0.2282], ["N", 0.1667, 0.6667, 0.2422], ["N", 0.3333, 1.0, 0.2422], ["N", 0.1667, 0.1667, 0.2422], ["N", 0.3333, 0.5, 0.2422], ["N", 0.5, 0.8333, 0.2422], ["N", 0.5, 0.3333, 0.2422], ["N", 0.6667, 0.6667, 0.2422], ["N", 0.8333, 1.0, 0.2422], ["N", 0.6667, 0.1667, 0.2422], ["N", 0.8333, 0.5, 0.2422], ["N", 0.0, 0.8333, 0.2422], ["N", 1.0, 0.3333, 0.2422], ["H", 0.3333, 1.0, 0.2646], ["H", 0.1667, 0.1667, 0.2646], ["H", 0.3333, 0.5, 0.2646], ["H", 0.5, 0.8333, 0.2646], ["H", 0.6667, 0.6667, 0.2646], ["H", 0.6667, 0.1667, 0.2646], ["H", 0.8333, 0.5, 0.2646], ["H", 0.0, 0.8333, 0.2646], ["H", 1.0, 0.3333, 0.2646], ["Al", 0.9911, 0.6692, 0.9393], ["Al", 0.3253, 0.1663, 0.725], ["O", 0.8535, 0.9321, 0.9036], ["O", 0.3499, 0.2904, 0.7541], ["Zr", 0.7965, 0.3723, 0.7885], ["Al", 0.3531, 0.3447, 0.9478], ["Al", 0.2745, 0.1721, 0.7844], ["Al", 0.9123, 0.3208, 0.8633], ["O", 0.6529, 0.3693, 0.6583], ["Al", 0.279, 0.7873, 0.9444], ["Al", 0.0871, 0.4839, 0.7323], ["O", 0.6738, 0.3715, 0.9592], ["Al", 0.0586, 0.657, 0.7827], ["Al", 0.3199, 0.4721, 0.667], ["Zr", 0.8091, 0.3432, 0.9324], ["O", 0.2034, 0.1846, 0.7056], ["O", 0.8376, 0.6627, 0.9626], ["O", 0.3484, 0.1869, 0.6549], ["O", 0.7374, 0.2792, 0.7455], ["O", 0.3612, 0.1911, 0.9594], ["O", 0.0497, 0.7398, 0.7498], ["Al", 0.6779, 0.0261, 0.6765], ["Al", 0.7363, 0.1156, 0.8223], ["Al", 0.1813, 0.1621, 0.6693], ["Al", 0.6833, 0.5607, 0.833], ["O", 0.8675, 0.6791, 0.6536], ["O", 0.4259, 0.9454, 0.7525], ["O", 0.306, 0.6237, 0.6568], ["Al", 0.696, 0.8244, 0.9236], ["O", 0.8581, 0.2965, 0.8262], ["Al", 0.4688, 0.0182, 0.7889], ["O", 0.8336, 0.0332, 0.8125], ["Al", 0.1634, 0.4846, 0.7857], ["N", 0.6511, 0.645, 0.913], ["O", 0.6357, 0.9358, 0.9075], ["N", 0.17, 0.7992, 0.6569], ["O", 0.1397, 0.7967, 0.9619], ["O", 0.3738, 0.3692, 0.9109], ["Al", 0.6069, 0.1718, 0.8802], ["O", 0.7736, 0.1618, 0.957], ["Al", 0.7508, 0.5377, 0.6763], ["O", 0.3783, 0.8904, 0.8173], ["O", 0.2279, 0.6771, 0.7831], ["O", 0.7815, 0.3101, 0.887], ["O", 0.4972, 0.5384, 0.6551], ["Al", 0.371, 0.4531, 0.7407], ["Al", 0.8183, 0.6748, 0.8959], ["O", 0.1015, 0.83, 0.8002], ["O", 0.5434, 0.5918, 0.7465], ["Al", 0.693, 0.6411, 0.7677], ["O", 0.3412, 0.2972, 0.8146], ["Al", 0.68, 0.5367, 0.9441], ["N", 0.569, 0.8483, 0.7857], ["Zr", 0.5623, 0.6826, 0.6956], ["O", 0.3435, 0.6436, 0.8837], ["Al", 0.2229, 0.8915, 0.8296], ["O", 0.351, 0.0421, 0.7018], ["O", 0.9059, 0.1611, 0.7604], ["Al", 0.7605, 0.9893, 0.8762], ["O", 0.7029, 0.6856, 0.8055], ["O", 0.2247, 0.4664, 0.7505], ["O", 0.5268, 0.5105, 0.8512], ["O", 0.8302, 0.518, 0.7087], ["O", 0.4984, 0.7893, 0.7169], ["Al", 0.1632, 0.6432, 0.6705], ["O", 0.9793, 0.3339, 0.7098], ["O", 0.2916, 0.6413, 0.959], ["O", 0.3213, 0.5606, 0.8125], ["N", 0.1588, 0.3135, 0.6568], ["Al", 0.6856, 0.389, 0.7302], ["O", 0.3742, 0.4959, 0.7031], ["N", 0.4427, 0.9542, 0.9573], ["O", 0.1505, 0.7479, 0.8546], ["Al", 0.9845, 0.1477, 0.791], ["Al", 0.6208, 0.008, 0.941], ["O", 0.0751, 0.3683, 0.9124], ["Zr", 0.4474, 0.5402, 0.8864], ["O", 0.8297, 0.6312, 0.8589], ["Al", 0.0302, 0.8318, 0.6666], ["O", 0.2329, 0.367, 0.8643], ["Al", 0.1441, 0.4762, 0.9434], ["N", 0.9975, 0.4707, 0.768], ["Al", 0.4855, 0.1821, 0.677], ["Al", 0.0493, 0.8979, 0.7698], ["O", 0.219, 0.0111, 0.7501], ["Al", 0.3894, 0.7426, 0.8014], ["Al", 0.9925, 0.3134, 0.6712], ["O", 0.6902, 0.8451, 0.8518], ["O", 0.6582, 0.8682, 0.9587], ["Al", 0.6962, 0.8463, 0.8134], ["O", 0.6445, 0.8545, 0.6621], ["O", 0.1386, 0.1163, 0.8984], ["O", 0.0856, 0.0652, 0.7862], ["O", 0.7327, 0.6649, 0.7006], ["O", 0.5115, 0.4872, 0.9625], ["O", 0.8199, 0.5345, 0.9173], ["O", 0.2094, 0.3638, 0.961], ["Al", 0.9755, 0.6153, 0.8466], ["O", 0.5404, 0.0615, 0.6606], ["O", 0.0265, 0.5026, 0.8648], ["Al", 0.5649, 0.9064, 0.746], ["O", 0.6434, 0.1462, 0.7957], ["O", 0.4748, 0.2023, 0.865], ["O", 0.5856, 0.1526, 0.9194], ["O", 0.0504, 0.9958, 0.6542], ["O", 0.0213, 0.481, 0.6565], ["O", 0.2223, 0.0281, 0.8468], ["Al", 0.8965, 0.7012, 0.7247], ["Al", 0.4706, 0.259, 0.8276], ["N", 0.9869, 0.4868, 0.9569], ["O", 0.3052, 0.0087, 0.9093], ["Al", 0.4183, 0.0904, 0.9377], ["O", 0.4001, 0.1275, 0.7978], ["O", 0.0348, 0.8325, 0.7041], ["O", 0.9298, 0.1723, 0.8726], ["O", 0.7191, 0.4942, 0.7622], ["O", 0.1663, 0.6416, 0.7097], ["O", 0.6957, 0.0435, 0.7167], ["O", 0.9242, 0.5705, 0.8106], ["O", 0.9816, 0.794, 0.9127], ["O", 0.8586, 0.7875, 0.7554], ["O", 0.6449, 0.3934, 0.8193], ["Al", 0.2798, 0.0961, 0.8808], ["Al", 0.2661, 0.3925, 0.8273], ["Zr", 0.2398, 0.8641, 0.7236], ["Al", 0.0144, 0.9677, 0.9202], ["N", 0.8359, 0.1624, 0.6592], ["Al", 0.8349, 0.2025, 0.7323], ["Al", 0.1869, 0.6435, 0.8804], ["O", 0.111, 0.3185, 0.8046], ["O", 0.0156, 0.0065, 0.957], ["Al", 0.1038, 0.2545, 0.8893], ["O", 0.1558, 0.68, 0.9165], ["O", 0.5248, 0.2893, 0.7108], ["O", 0.6605, 0.074, 0.8578]]}, "definitions": "The barrier for holes is the channel's valence edge less the insulator's, and that for electrons is the insulator's conduction edge less the channel's. By our own rule, the glass's valence edge passes over one filled level for every 20 anions, which in oxides usually puts it 0.2 to 0.7 eV under the highest, and with nitrogen can put it further. Its conduction edge passes over up to as many empty levels that are spread over fewer than ten atoms.", "run_times": ["r²SCAN and HSE06 on the channel's crystal (4 atoms): 11 s on 16 vCPUs (Intel Xeon).", "melt, quench and vibrations of the glass with PET-MAD, 6 runs (124 atoms): 1,903 to 2,320 s each on 4 vCPUs (AMD EPYC).", "r²SCAN relaxation of the glass in the DFT code, 6 runs (124 atoms): 121 to 415 s each on 16 vCPUs (AMD EPYC, Intel Xeon).", "levels of the glass in the DFT code, once with HSE06 and twice with dielectric-dependent PBE0, 6 runs (124 atoms): 159 to 319 s each on 16 vCPUs (AMD EPYC, Intel Xeon).", "melt and quench of the insulator on the channel with PET-MAD, 10 runs (303 atoms): 1,510 to 3,004 s each on 16 vCPUs (AMD EPYC).", "r²SCAN relaxation of the stack in the DFT code, 10 runs (393 atoms): 268 to 513 s each on 16 vCPUs (AMD EPYC, Intel Xeon)."]}